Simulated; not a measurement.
{"formula": "Np2Rh3Pt3", "space_group": "Pmmm", "property": "electric field gradients and quadrupole couplings", "method": {"name": "r²SCAN", "program": "our DFT code", "known_error": "In our tests on 74 crystals, none a known magnet or with a U, 83 quadrupole couplings lay typically 10% from the measured ones, but small ones can be far off, and in four salts with nearly degenerate d orbitals Fe's Mössbauer splittings were mostly 1.6 to 3 times too large."}, "notes": ["The gradients are for atoms at rest. Vzz is the tensor's principal value of largest size. A site's number counts its element's sites in the structure's order. The gradients are calculated with harder PAW data than usual, which can change the gradients at elements other than Pt by about a tenth.", "Spin–orbit coupling is left out, which can move the gradients at and beside Np and Pt. In our tests it moved some heavy elements' by next to nothing, and Bi's in Bi₂Se₃ by over half.", "The gradients are those of the magnetic state, whose order, uneven filling of the orbitals or slight distortion can give a site a gradient or an asymmetry that the structure's symmetry forbids. Where it makes a site's atoms differ, the largest is given.", "The remaining notes are on the crystal's structure and ground state.", "A partly filled 5f shell has several states in r²SCAN, and a calculation can end in one that is up to 0.1 eV per atom above the lowest, with another gap and another ranking of the magnetic orders. In our tests, r²SCAN's volumes for metals with moments on uranium, plutonium or americium ran from 6% too small to 15% too large.", "The ground state's moments on neptunium are the spins alone, without the orbital moments that spin–orbit coupling brings. The real moments on neptunium, and their order, may be quite different, and in many such metals they vanish.", "DFT can miss strong correlation in the 5f bands of neptunium, so the real states at the Fermi level may be quite different.", "r²SCAN can give a metal moments that are too large, or that the real one lacks, and can choose the wrong order."], "caution": "Some of these results are doubtful; see the notes after them.", "structure": {"cell": {"a": 3.999, "b": 4.073, "c": 8.35}, "sites": [["Np", "2q", 0, 0, 0.2449], ["Rh", "1b", 0.5, 0, 0], ["Rh", "2t", 0.5, 0.5, 0.2496], ["Pt", "1d", 0.5, 0, 0.5], ["Pt", "1e", 0, 0.5, 0], ["Pt", "1g", 0, 0.5, 0.5]], "relaxed_in": "r²SCAN", "starting_structure": "a calculated one from the Alexandria database"}, "values": {"sites": {"Np": {"Vzz_1e21_V_per_m2": null}, "Rh1": {"Vzz_1e21_V_per_m2": -6.99, "asymmetry": 0.05}, "Rh2": {"Vzz_1e21_V_per_m2": -7.25, "asymmetry": 0.24}}}, "ground_state": {"method": "r²SCAN", "program": "our DFT code", "energy_above_hull_meV_per_atom": 12, "magnetic_order": "ferrimagnetic"}, "notes_on_the_results": {"notes": ["In 10²¹ V/m², Vzz comes out as −13.8 (asymmetry 0.65) at Np. That isn't given as a value, since the f shell may be partly filled, and this calculation can't be relied on for which of its orbitals are filled.", "By Löwdin's projections, Pt1's d orbitals hold 8.89 electrons, and dxy + dx²−y² − (dxz + dyz)/2 − dz² is −0.01, with z along the axis of Vzz; Pt2's d orbitals hold 8.84 electrons, and dxy + dx²−y² − (dxz + dyz)/2 − dz² is −0.02, with z along the axis of Vzz; Pt3's d orbitals hold 8.88 electrons, and dxy + dx²−y² − (dxz + dyz)/2 − dz² is −0.01, with z along the axis of Vzz. These counts move charge from anions to cations, so they compare only between sites with like neighbours, and to about 0.03 electron. A positive imbalance makes Vzz more positive, but uneven p orbitals, which aren't counted, often outweigh it.", "The gradient at Pt1, Pt2 and Pt3 is what is left of large parts that cancel. In our repeats of gradients over 0.3 × 10²¹ V/m² that passed our other checks, our DFT code's and VASP's sizes differed by over a quarter at 3 of 36 sites of Pd and 12 of 55 of Pt.", "At Rh1 and Rh2, a coarser mesh of k-points may change the gradient by up to a quarter, or by 0.04 × 10²¹ V/m² where it is small.", "The remaining notes are on the crystal's structure and ground state.", "In its magnetic order, a distortion shifts atoms by up to 0.02 Å, which is averaged out in the structure that is given."]}, "run_times": {"this_property": ["Our DFT code, r²SCAN single point with electric field gradients, 2 runs (16 atoms, spin-polarised, 800 eV cutoff): 4.4 min (360 k-points) and 8.7 min (720 k-points) on 16 vCPUs (Intel Xeon).", "Our DFT code, r²SCAN single point (16 atoms, 360 k-points, spin-polarised): 4.0 min on 16 vCPUs (Intel Xeon).", "Together these used 4.6 vCPU-hours."]}}